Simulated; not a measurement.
{"step": "SiH3Cl* → SiH3* + Cl*", "covered_by": "(EtCp)*, 3 in the cell, or 1.9 a nm²", "abbreviations": {"EtCp": "ethylcyclopentadienyl, C7H9"}, "face": "NiSi(111)", "about": "Part of a network of reactions for the thermal atomic layer deposition of NiSi on itself. The slab was cut from the crystal at rev-vdW-DF2's lattice (a = 5.156, b = 3.364, c = 5.600 Å), and is 8.2 Å thick, with its lowest 57% of atoms held and Ni and Si outermost. In rev-vdW-DF2 it had the lowest surface energy, by only 1 to 3%, of 39 endings of 9 low-index faces that aren't polar, each in its smallest cell, at chemical potentials midway between those of the film's equilibria with its two neighbouring solids. In rev-vdW-DF2's tests of this slab with Cl, CO and an adatom, a finer k-mesh than the energies' moved an energy of adsorption by up to 0.01 eV (0.8%), a wider cell (where the site was the same) by 0.009 eV (0.7%), and more held layers by 0.03 eV (2.3%), where the percentages are of those energies' mean size.", "method": "Plane-wave PAW DFT in our DFT code. rev-vdW-DF2 made the structures and vibrations, from starts that learned potentials proposed, and r²SCAN+rVV10, optB88-vdW and RPBE are single points on those structures. optB88-vdW is close kin to rev-vdW-DF2, so their agreement shows little. RPBE has no dispersion, so it binds large fragments too weakly, to the slab and to each other. A star marks what is adsorbed. Energies are electronic, with no zero-point energy unless they say so. PET-MAD ran with D3 dispersion. The slab is Ni56Si64, with its lowest 68 atoms held, in a cell of 1.54 nm² by 27.5 Å, with a dipole correction. Its k-mesh is 2×2 shifted for structures and 3×3 shifted for energies, which are extrapolated from a Gaussian smearing of 0.2 eV. Each energy had a search for lower electronic states. rev-vdW-DF2's also tested for a magnet, and the other methods have spin only where it found one. In a bond or a structure the slab's atoms are marked (s) and the layer's (l), and z is from the slab's highest atom under the layer alone. Atoms count as bonded within 1.22 times the sum of their covalent radii plus 0.1 Å, and hollows of different stacking aren't told apart. Wavenumbers are with the slab held still, so by the reduced mass the stretch of a bond to one of its atoms is too low, by up to about half where that atom is much the lighter. The layer is held still too, so the stretch of a heavy atom's bond to one of its light atoms can be several times too low. The layer's copies are spectators, and whatever the equation names is added to them. Every structure has that same count, which stay whole on the slab but are arranged anew, and its energy is taken against the layer alone, as its own search arranged it, which needn't be the lowest way. What is added can squeeze the spectators into the rest of a small cell, which can cost more than on a wide face at this coverage. Only a metal atom that is added, bare or in a complex, may bond to spectators, and not if one of its ligands is their like. Any other bond to one counts as another species, and so as another step. Whether such a layer would form, or last at a process's temperature, isn't tested here. Each reactant and product is at its lowest found, in a cell of its own with the whole layer. But SiH3Cl* was sought by landing the free molecule, so a lower form may lie behind a barrier. A path may pass through such a form, and the values still count from the given one.", "the_layer_alone_in_rev-vdW-DF2": {"copies_by_their_bonds": {"C to 1 Si (×3)": 3}}, "search": "The learned potential PET-MAD began 18 scans and 40 guesses with the bonds half made, tried tops in 64 further arrangements of the spectators, and refined the lowest. DFT tried 3 of its lowest paths, and a lower one may exist. Moves between sites, of the spectators too, are taken to be faster than the step.", "known_errors": ["Against 15 barriers of small molecules on Ru, Rh, Ir and NiAl, derived from measurements (three are those of functionals that match molecular beams, one of them RPBE), the mean absolute error was 0.41 eV (46% of the mean size) in rev-vdW-DF2, 0.50 (55%) in r²SCAN+rVV10, 0.35 (39%) in optB88-vdW and 0.16 (18%) in RPBE. On average rev-vdW-DF2 put the 7 from the gas 0.56 eV (77%) too low, the 5 splittings on the surface 0.29 eV (31%) too low and the 3 recombinations 0.28 eV (22%) too high. In rev-vdW-DF2, 29 differences between them of over 0.2 eV (0.87 on average) were 58% off, and 86% had the right sign. So rev-vdW-DF2 missed our pass mark (0.2 eV and 25%, with differences under 50% off and 85% right in sign). RPBE met it. Trends between faces are barely tested. No measured case had a halogen, a precursor or a large ligand, or was on Mo or a silicide.", "That check is of clean faces. Among spectators only two values were checked, water's binding among O on Ru and CO's barrier to burning among O on Rh (with 0.44 of a layer, against the measured 0.5), and the mean absolute error was 0.18 eV (20% of the mean size) in rev-vdW-DF2, 0.33 (37%) in r²SCAN+rVV10, 0.18 (21%) in optB88-vdW and 0.27 (30%) in RPBE. These are too few for a pass.", "A lower arrangement may exist. A fragment that is no step's reactant has seldom had such a start.", "Of 161 random states and tops on covered faces, a search twice as long from another seed found one lower by over 0.1 eV for 29 (18%), by 1.12 eV at most, and only a higher one for 25. It found one for 1 of the 2 that had none.", "In 14 random cases with no spin in the narrower cells, VASP's r²SCAN+rVV10 gave the saddles' heights over their two ends within 0.008 eV of this program's on average (1.0% of their mean size), and 0.04 eV at worst."], "outcome": "The top is a saddle that was converged on DFT's forces, with a negative curvature along its mode. DFT relaxations from its two sides gave the structures before and after it. Those could stop at 0.05 eV/Å, so either may be a shelf and no true minimum.", "top_above_the_reactants_eV": {"covered": {"rev-vdW-DF2": 0.19, "r²SCAN+rVV10": 0.22, "optB88-vdW": 0.18, "RPBE": 0.16, "range": "0.06 eV, 32% of their mean size (0.04 eV without RPBE)"}, "clean": {"r²SCAN+rVV10": 0.44, "optB88-vdW": 0.55, "RPBE": 0.61}}, "top_above_the_free_molecule_eV": {"covered": {"rev-vdW-DF2": -0.38, "r²SCAN+rVV10": -0.48, "optB88-vdW": -0.31, "RPBE": 0.46, "range": "0.94 eV, 231% of their mean size (0.17 eV without RPBE)", "signs": "differ, but only by RPBE's"}, "clean": {"r²SCAN+rVV10": 0.08, "optB88-vdW": 0.14, "RPBE": 0.79}}, "top_above_the_products_eV": {"covered": {"rev-vdW-DF2": 1.38, "r²SCAN+rVV10": 1.49, "optB88-vdW": 1.55, "RPBE": 1.62, "range": "0.24 eV, 16% of their mean size (0.17 eV without RPBE)"}, "clean": {"r²SCAN+rVV10": 1.97, "optB88-vdW": 1.85, "RPBE": 1.88}}, "reaction_energy_eV": {"covered": {"rev-vdW-DF2": -1.19, "r²SCAN+rVV10": -1.27, "optB88-vdW": -1.38, "RPBE": -1.47, "range": "0.28 eV, 21% of their mean size (0.19 eV without RPBE)", "signs": "agree"}, "clean": {"rev-vdW-DF2": -1.33, "r²SCAN+rVV10": -1.53, "optB88-vdW": -1.3, "RPBE": -1.27}}, "rise_of_the_top_from_the_clean_face_eV": {"r²SCAN+rVV10": -0.55, "optB88-vdW": -0.45, "RPBE": -0.33, "signs": "agree"}, "entrance": "PET-MAD pressed the molecule through the layer onto the slab and lifted it off in several ways, and DFT relaxed only the highest point of the lowest one or two, with the height of its centre held and springs that keep its bonds from stretching far, which can raise it. A point whose layer then moved by over 0.8 Å is passed over, so the easiest way in may be lower. It lay 5.0 Å from the slab, and at -0.25 eV against the free molecule in rev-vdW-DF2. So no clear barrier over the gas was seen, but the potential may hide one further in. The layer moved by up to 0.3 Å in that relaxation, so a point further in may lie higher.", "rates": {"about": "By transition-state theory, at kT/h over the highest in free energy of the top and the two sides, with no tunnelling, diffusion or count of equivalent paths. Where two fragments meet, a constant is per site, and is to be multiplied by both coverages. The adsorbate's atoms vibrate harmonically on a rigid slab, with imaginary modes and those under 50 cm⁻¹ raised to that, which understates the entropy of what is loosely bound. They leave out the layer's own vibrations and the entropy of its arrangements.", "°C": [200, 300, 400], "forward": {"rev-vdW-DF2_zero_point_change_to_the_top_eV": -0.02, "rev-vdW-DF2_prefactor_over_the_top_at_300_°C_per_s": "1.0e+12", "log10_rate_constant_per_s": {"rev-vdW-DF2": [10.2, 10.5, 10.8], "r²SCAN+rVV10": [9.9, 10.3, 10.5], "optB88-vdW": [10.3, 10.6, 10.8], "RPBE": [10.5, 10.8, 11.0], "range": [0.6, 0.5, 0.5], "range_without_RPBE": [0.4, 0.3, 0.3]}}, "backward": {"rev-vdW-DF2_zero_point_change_to_the_top_eV": -0.03, "rev-vdW-DF2_prefactor_over_the_top_at_300_°C_per_s": "5.1e+11", "log10_rate_constant_per_s": {"rev-vdW-DF2": [-2.6, -0.2, 1.6], "r²SCAN+rVV10": [-3.9, -1.2, 0.7], "optB88-vdW": [-4.5, -1.7, 0.2], "RPBE": [-5.3, -2.4, -0.3], "range": [2.7, 2.2, 1.9], "range_without_RPBE": [1.9, 1.5, 1.4]}}, "from_the_gas": {"about": "Of an ideal gas that is trapped at every collision, and then either leaves or takes this step, on 15 sites a nm². It assumes a free way to where the path begins, which may be a ready hole in the layer, so the real chance may be orders of magnitude lower.", "collisions_per_site_and_s_at_10_Pa": [9900.0, 9000.0, 8300.0], "log10_chance_per_collision_if_the_way_in_is_free": {"rev-vdW-DF2": [-0.4, -0.9, -1.3], "r²SCAN+rVV10": [-0.1, -0.3, -0.7], "optB88-vdW": [-1.0, -1.5, -1.8], "RPBE": [-9.3, -8.3, -7.6], "range": [9.2, 8.0, 6.9], "range_without_RPBE": [0.9, 1.2, 1.1]}}}, "in_rev-vdW-DF2": {"apart": {"SiH3Cl*": "Si to 1 Ni and 1 Si; H to 1 Ni", "Cl*": "Cl to 1 Si", "SiH3*": "Si to 1 Si"}, "along_the_path": {"before": {"eV_against_the_top_on_the_structures_mesh": -0.18, "parting_Si1–Cl5_Å": 2.16, "bonded": "Si to 1 Ni and 1 Si; H to 1 Ni"}, "top": {"eV_against_the_top_on_the_structures_mesh": 0.0, "parting_Si1–Cl5_Å": 2.4, "bonded": "Si to 1 Ni and 1 Si; H to 1 Ni; Cl to 1 Si"}, "after": {"eV_against_the_top_on_the_structures_mesh": -0.92, "parting_Si1–Cl5_Å": 3.46, "bonded": "Si to 1 Ni and 1 Si; H to 1 Ni; Cl to 1 Si"}}, "at_the_top": {"bonds_to_the_slab_Å": {"Si1–Si(s)": [2.35], "Si1–Ni(s)": [2.42], "H2–Ni(s)": [1.58], "Cl5–Si(s)": [2.64]}, "own_bonds_Å": {"Si1–H2": 1.73, "Si1–H3": 1.49, "Si1–H4": 1.54, "Si1–Cl5": 2.4}, "bader_charge_e": -0.33, "bader_charges_e": {"Si1": 1.99, "H2": -0.42, "H3": -0.63, "H4": -0.6, "Cl5": -0.67}, "work_function_eV": {"the_layer_alone": 3.83, "with_it": 4.04}, "wavenumbers_cm-1": "60i 76 146 170 193 286 457 606 626 770 824 1052 1574 1727 2125", "to_the_nearest_spectators_Å": ["H4–H(l) 2.15", "Cl5–H(l) 2.62", "Cl5–H(l) 3.24"], "structure_Å": "Si1 0.00 0.00 1.83; H2 0.04 -1.69 1.47; H3 0.59 -0.17 3.19; H4 -0.57 1.41 1.58; Cl5 -2.28 -0.43 2.41; Ni(s) 0.00 -1.47 -0.09; Si(s) 1.49 0.40 0.05; Si(s) -2.08 -0.50 -0.22; H(l) -0.57 2.89 3.14; H(l) -4.64 -1.56 2.28; H(l) -4.80 1.61 2.36"}}, "notes": ["SiH3Cl* is bound differently on the clean face (no bond to the slab), so the two faces' values are of unlike states.", "Some of the clean face's values are from a cell of another width.", "The two faces' tops are bound in unlike ways, so their difference includes a change of path.", "In RPBE the reactant lies above the free molecule at this structure, so barriers and rates from that state mean little there."], "doubts": ["Some of these results are doubtful; see the notes after them."], "notes_on_the_results": {"doubts": ["In rev-vdW-DF2 1 of 5 starts of SiH3Cl* didn't stay as they were. The lowest of those became SiH2Cl* + H*, 0.16 eV below the given state, which may be short-lived."]}, "run_times": ["a search for a fragment's layers with the learned potential PET-MAD (200 atoms): 2,948 s on 16 vCPUs (AMD EPYC).", "anneals by molecular dynamics, and relaxations with a learned potential, and not DFT (168 atoms): 89 s on one shared H100.", "relaxations with a learned potential, and not DFT (168 atoms): 2 s on one shared H100.", "rev-vdW-DF2 relaxation of a slab in our DFT code, 4 runs (168 atoms): 301 to 651 s each on 16 vCPUs (AMD EPYC).", "rev-vdW-DF2 single point on a slab in our DFT code, with a search for lower electronic states, 3 runs (168 to 173 atoms): 46 to 1,790 s each on 16 vCPUs (AMD EPYC, Intel Xeon).", "a search for a fragment's poses with the learned potential PET-MAD (125 atoms): 343 s on 16 vCPUs (AMD EPYC).", "a search for a step's saddles with the learned potential PET-MAD, 2 runs (125 to 173 atoms): 2,229 to 2,399 s each on 16 vCPUs (AMD EPYC).", "a search for a fragment's poses among spectators with the learned potential PET-MAD (173 atoms): 1,255 s on 16 vCPUs (Intel Xeon).", "rev-vdW-DF2 search for a saddle and its ends in our DFT code, with the learned potential PET-MAD choosing the steps (173 atoms): 2,053 s on 16 vCPUs (Intel Xeon).", "r²SCAN+rVV10 single point on a slab in our DFT code, with a search for lower electronic states, 2 runs (168 to 173 atoms): 368 to 475 s each on 16 vCPUs (AMD EPYC).", "optB88-vdW single point on a slab in our DFT code, with a search for lower electronic states, 2 runs (168 to 173 atoms): 131 to 167 s each on 16 vCPUs (AMD EPYC, Intel Xeon).", "RPBE single point on a slab in our DFT code, with a search for lower electronic states, 2 runs (168 to 173 atoms): 120 to 155 s each on 16 vCPUs (AMD EPYC, Intel Xeon).", "rev-vdW-DF2 force constants of an adsorbate by finite differences in our DFT code (173 atoms): 3,234 s on 16 vCPUs (Intel Xeon)."]}